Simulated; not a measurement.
{"formula": "ScMg", "space_group": "Pmmn", "property": "orbital make-up of the electronic states", "method": {"name": "r²SCAN, with Löwdin's projections of the states", "program": "our DFT code", "known_error": "In our tests on 61 crystals, our DFT code and VASP agreed within 0.05 eV on a centre and 1 point on a share nine times in ten, but another choice of orbitals often changes a share by 10 to 60% of itself, and typically moves a centre by 0.1 eV, or by 0.3 for an early metal's d and 0.7 for a metal's p."}, "notes": ["Our DFT code projects the states on free atoms' orbitals, made orthogonal by Löwdin's method, and our own script averages over energy, so counts and shares are approximate.", "A shell's centre is the mean energy of the middle 80% of its filled states, over all its element's atoms, and its marks are the means around their 10% and 90% points. Its count includes its share of the bonds, so a formally empty shell has one too.", "Energies are from the Fermi level, and states are counted down to −17 eV. A shell may have gaps between its marks, so its centre is a mean and needn't be a level. Weight in a distant band can pull a mark far out, and the centre too.", "Densities of states are of both spins, and are converged to about 5%, except beside narrow peaks and in dips. Those at the Fermi level are averaged over about 0.1 eV, so beside a steep edge they take in its tail.", "The rest of the states lies in shells that aren't named, such as most elements' outer s, or in no orbital, as between the atoms. Most metals' empty p shells aren't projected on, so their neighbours' counts and shares take in part of that weight.", "The d shell of Sc is wide enough to take in part of the neighbours' states, so its weight in the filled states and at the Fermi level can be too high."], "caution": "The crystal's structure or ground state is in some doubt; see the notes after the results.", "structure": {"origin_choice": 2, "cell": {"a": 3.405, "b": 5.145, "c": 10.777}, "sites": [["Sc", "2a", 0.25, 0.25, 0.0355], ["Sc", "2b", 0.25, 0.75, 0.2242], ["Mg", "2a", 0.25, 0.25, 0.5219], ["Mg", "2b", 0.25, 0.75, 0.7163]], "relaxed_in": "r²SCAN", "starting_structure": "a calculated one from the Open Quantum Materials Database"}, "values": {"filled_shells": {"Sc 3d": {"electrons_per_atom": 2.0, "centre_eV": -0.83, "lower_mark_eV": -2.2, "upper_mark_eV": -0.1}}, "states_at_the_fermi_level_per_eV_per_atom": 0.99, "mean_states_per_eV_per_atom_in_ranges_from_the_fermi_level": {"−1.5 to 0 eV": 0.84, "−0.3 to 0 eV": 0.92, "0 to 0.3 eV": 0.82, "0 to 1.5 eV": 0.97}, "shares_at_the_fermi_level_percent": {"Sc 3d": 68, "the rest": 32}, "states_at_the_fermi_level_per_eV_per_atom_of_its_element": {"Sc 3d": 1.35}}, "ground_state": {"method": "r²SCAN", "program": "our DFT code", "energy_above_hull_meV_per_atom": 14, "magnetic_order": "ferromagnetic", "kind_of_order_is_decided_in_this_method": false}, "notes_on_the_results": {"notes": ["Within 1.5 eV of the Fermi level the density of states, per eV and atom and averaged over about 0.1 eV, is highest (1.29) at +1.20 eV. Within 1.5 eV of the Fermi level it is lowest (0.54) at the lower end of that range.", "The remaining notes are on the crystal's structure and ground state.", "The crystal lies 14 meV per atom above another structure of this formula, one from the Materials Project in space group Pm-3m.", "The magnetic order is undecided, since the lowest states are too close to rank with confidence. DFT often gives a metal weak moments that the real one lacks, so this one's may not be real."]}, "run_times": {"this_property": ["Our DFT code, r²SCAN single point with density of states (8 atoms, 280 k-points, 1,482-point k-mesh for the density of states, spin-polarised): 69 s on 16 vCPUs (Intel Xeon)."]}}